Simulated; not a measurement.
{"formula": "Mg3ZnS4", "space_group": "P-43m", "property": "point defect", "of": {"defect": "Tm on Zn's site"}, "method": {"name": "r²SCAN supercell at one k-point, searched from several starting structures in PBEsol, corrected for its size, and set against HSE06's band edges, with the 4f electrons of Tm held in the core, as many as Tm³⁺ has", "program": "VASP 6.6.1, with our DFT code for the band edges and the permittivity, and pydefect 0.10.1 for the correction", "known_error": "This sort of defect wasn't checked systematically, but donors' levels deeper than 0.1 eV were 0.4 eV from measured ones on average, and anion vacancies' 0.6 eV; any level at which the 4f shell of Tm gains or loses an electron is missing, and so is any charge that needs one; formation energies were 0.5 eV off for Schottky and Frenkel pairs, nearly all in halides, and a like calculation of neutral oxygen vacancies was 0.8 eV off."}, "notes": ["The 4f electrons of Tm are held in the core, so any band edge, level or trapping that they would bring is left out.", "The remaining notes are on the crystal's structure and ground state.", "The gap in r²SCAN is typically 20 to 30% too narrow, by our tests."], "caution": "Some of these results are doubtful; see the notes after them.", "structure": {"cell": {"a": 5.594}, "sites": [["Mg", "3c", 0, 0.5, 0.5], ["Zn", "1a", 0, 0, 0], ["S", "4e", 0.2437, 0.2437, 0.2437]], "relaxed_in": "r²SCAN", "starting_structure": "a calculated one from the Alexandria database"}, "values": {"host_band_gap_eV": 4.1, "stable_charges": [1, 0], "further_charges_may_be_stable": true, "transition_levels": [{"charges": "+1/0", "above_valence_band_eV": 3.6, "below_conduction_band_eV": 0.49, "kind": "electron localised at the defect"}], "formation_energy_with_fermi_level_at_valence_band_top_eV": {"+1": -1.53, "0": 2.07, "-1": 6.74}, "formation_energy_with_fermi_level_in_mid_gap_eV": 0.52, "growth_for_these_energies": {"favours_the_defect": "most", "chemical_potentials_from_elements_at_0_K_eV": {"Tm": -3.1, "Zn": 0.0}, "in_equilibrium_with": ["the phases into which the crystal would decompose, in its place", "elemental Zn", "solid MgS from the Materials Project", "solid ZnS from the Materials Project", "solid Tm₂MgS₄ from the Materials Project"]}, "unpaired_electrons_outside_4f_shells": {"+1": 0, "0": 1}, "capture_of_a_carrier": {"charge_before": 0, "captures": "hole", "zero_phonon_line_eV": 3.61, "relaxation_energy_eV": 0.94, "mean_phonon_energy_meV": 31, "huang_rhys_factor": 30.2, "classical_barrier_to_nonradiative_capture_eV": 1.89, "emission_peak_if_radiative_eV": 2.67, "emission_width_at_300_K_eV": 0.55}}, "ground_state": {"method": "r²SCAN", "program": "our DFT code", "energy_above_hull_meV_per_atom": 35, "magnetic_order": "none"}, "notes_on_the_results": {"notes": ["Charges from +1 to −3 were calculated, in a supercell of 48 atoms whose images lie 9.7 Å apart. There, at one mean-value k-point, away from Γ, VASP relaxed 17 defect structures with PBEsol, and then, with r²SCAN, the best at each charge that the defect held. A relaxation stops, often at its first step in the second functional, once it is predicted to gain under 4 meV more in the first or 8 meV in the second, and that gain is counted. One that runs out of steps may have up to 50 meV left. The size correction (after Kumagai and Oba) uses a static permittivity of 6.8.", "Aligned by the mean electrostatic potential, HSE06's valence-band top lies 0.45 eV below r²SCAN's, and its conduction-band bottom 0.08 eV above r²SCAN's, whose gap is 3.57 eV with the supercell's settings. Unless it is said below, a deep level stays put while those edges move, so its depth changes by that edge's shift.", "At the level (+1/0) the electron is localised on a single Tm (one with 4 S neighbours). Its energy is taken from the orbital that it fills, in the distorted cell with that orbital empty, since r²SCAN would spread it out, and moves with the conduction-band bottom from r²SCAN to HSE06. It isn't known whether the defect can turn negative, since no starting structure put a second electron into the first one's distortion.", "At a charge of +1, it has 4 S at 2.56 Å, where Zn had 4 S at 2.36 Å. At a charge of 0 the defect has the localised electron. 59% of its orbital is on one Tm. The Tm's 4 bonds to S, of 2.56 Å, lengthen by between 0.01 and 0.13 Å. The Tm moves 0.29 Å relative to those neighbours.", "At a charge of −1 it or the atoms near it can rearrange, but the best such structure that was found misses being stable by 0.56 eV where it comes nearest: it has 4 S at 2.57 to 2.75 Å, where Zn had 4 S at 2.36 Å, and lies 0.4 Å off the site.", "These energies put the crystal 35 meV per atom above its competing phases of other formulas, so it is taken as level with them, which narrows the chemical potentials' range or fixes them.", "At a charge of 0 the defect can capture a hole from the valence-band top, which frees 3.61 eV. The atoms then move, by 4.8 amu^½ Å in mass-weighted distance, and give 0.94 eV to phonons, so the emission peaks at 2.67 eV. Of that relaxation, 0.19 eV is the correction for the cell's size, mostly for the ions' polarisation beyond it. The motion and its forces are only those within the cell. By the forces that set off that motion, the phonons' mean energy is 31 meV, and so the Huang–Rhys factor is 30. That makes the band 0.40 eV wide at half its height in the cold, and 0.55 eV at 300 K. The two states' parabolas cross 1.9 eV up, which is the classical barrier to capture without light. Any error in HSE06's gap passes into these energies. Stiff modes rule the phonons' mean energy, so the Huang–Rhys factor is a lower bound. This isn't the light of a transition within Tm's own d or f shells, which wasn't calculated. In our tests in GaN, this method's emission peaks were 0.15 to 0.9 eV too low.", "With the Fermi level at the valence-band top, the formation energy is 11.57 eV at a charge of −2 and 16.77 eV at −3. By these runs those charges are never stable, and in a larger cell the defect may not keep them.", "With the Fermi level less than 1.53 eV above the valence-band top its energy is below zero, so it would form until it had pushed the Fermi level back.", "Only the nearest neighbours are listed, so longer bonds may be left out. HSE06 often makes so wide a gap too narrow, by a few tenths of an eV or, in the widest, by over 2 eV, so levels may lie further from one edge or both than is given, and one just inside the true gap may be missed. The edges' error also passes into the formation energies of charged states, and of those with a shallow or localised carrier."]}, "run_times": {"this_property": ["Our DFT code, r²SCAN single point (8 atoms, 54 k-points): 2 s on 4 vCPUs (AMD EPYC 9R45).", "Our DFT code, HSE06 single point (8 atoms, 32 k-points): 11 s on 16 vCPUs (AMD EPYC).", "Our DFT code, r²SCAN single point with band energies (8 atoms, 108 k-points, bands at 4 k-points): 6 s on 4 vCPUs (AMD EPYC).", "Our DFT code, r²SCAN DFPT Γ-point phonons, permittivity and Born charges with their ground state (8 atoms, 54 k-points, further k-points of its own for the field's response): 38 s on 4 vCPUs (AMD EPYC).", "pydefect, finite-size charge corrections, 22 runs: 2 to 3 s each on 4 vCPUs (AMD EPYC), summing to 58 s.", "Its runs, timed or not, include those on the perfect crystal, and any on an element, but not those behind its hull of competing phases."]}}